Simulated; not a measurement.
{"material": "amorphous SiO₂/largely crystalline HfO₂ with an oxide layer of 50% C and 50% Dy", "family": "dipole layers between amorphous silica and largely crystalline hafnia", "design": {"dopant": "Dy", "codopant": "C", "share": 50}, "added_cations_1e14_per_cm2": {"C": 3.63, "Dy": 3.63}, "method": "Learned potentials made this structure. NEP89 quenched the two films, and PET-MAD relaxed them, and then, with every mass set to 25 u, melted the middle of the stack at 5000 K, held it at 3200 K for 4.5 ps, cooled it to 1400 K in 9 ps and then to 100 K, and relaxed it. r²SCAN in our DFT code at 500 eV (PAW, Γ point, dipole correction) then relaxed it for up to 12 steps, towards 0.12 eV/Å. Atoms tagged 0 stayed where the potentials put them, and those tagged 2 moved as one body. The undoped stacks' and crystalline oxides' values were calculated beforehand in our DFT code, with the same PAW files. A threshold shift is the vacuum step of a blank, which is the same stack with a layer of HfO₂, less this stack's. The learned potential is poor for open 4f shells, so it melted Y in place of Dy, and only the DFT relaxation tells the two apart. There Dy is trivalent, with its 4f electrons held in the core, so their levels are left out of the gap. In trials with C alone, no chain of bonds joined the silica to the hafnia in 12 of 16 cells. The shift of such a cell is that of two separate faces with the oxide between them, and not of a bonded gate stack. About half of the carbon was free CO₂.", "check_against_measurements": "This method missed its check: for six elements, differences between mean shifts were 0.32 V off, where 0.25 was allowed and predicting no change gives 0.44. That supports a large change's direction, and not its size. The other quantities are unchecked. No measured shift was compared for C. Measured with Dy alone, in other stacks: about −0.25 V from a 1 nm cap, of which an unknown share reached the interface (Van Elshocht et al., Journal of Vacuum Science and Technology B 27, 209, 2009).", "limits": "There is no silicon channel, gate metal or fixed charge, and the layer was put at the interface by hand. The potentials have no explicit long-range electrostatics. PET-MAD's energies favour large dipoles more than r²SCAN's do, so it probably exaggerates differences between layers. The slab's free faces can set its gap. The melt's height is fixed by an assumed volume for each oxide, which the added thickness mostly repeats.", "note": "This is one small glass. Its step scatters from glass to glass by 0.6 to 1.2 V, depending on the layer, so only the mean of many is a prediction. A state's shares are as our DFT code divides it among the atoms, and another division would give other shares.", "caution": "Some of these results are doubtful; see the notes after them.", "zero_of_the_shifts": "The blank only adds HfO₂ to HfO₂, which should shift nothing, yet its vacuum step lies 0.26 ± 0.05 V from that of the stack with no layer, for an unknown cause. So the zero of these shifts is unsure by about that much, and those from the blank were mostly more negative than the measured ones.", "threshold_shift_of_all_cells_V": {"mean": -0.302, "standard_error": 0.087, "cells": 124, "mean_from_the_stack_with_no_layer": -0.033}, "r2SCAN": {"vacuum_step_hafnia_less_silica_eV": -1.506, "slab_gap_eV": 4.145, "highest_filled_state_shares": {"O": 0.96, "Si": 0.0, "Hf": 0.02, "Dy": 0.01, "C": 0.01}, "lowest_empty_state_shares": {"O": 0.39, "Si": 0.0, "Hf": 0.61, "Dy": 0.0, "C": 0.0}, "threshold_shift_V": -0.117, "largest_force_left_eV_per_angstrom": 0.06, "dopants": {"C": {"effective_coordination_number": 2.47, "oxygen_bond_angstrom": 1.222, "share_of_its_oxygens_on_Si": 0.0, "share_of_its_oxygens_on_Hf": 0.2}, "Dy": {"effective_coordination_number": 5.84, "oxygen_bond_angstrom": 2.284, "share_of_its_oxygens_on_Si": 0.05, "share_of_its_oxygens_on_Hf": 0.73}}, "Si_O_Si_bridges": 47, "oxygens_on_one_Si": 2, "O_O_bonds": 0}, "structure_from_the_learned_potentials": {"cell_angstrom": [10.5, 10.5, 30.0], "elements": "O Si O Si O O O Si Si Si Si O O O O O O O Si O O O O O O O O Si Si O O O Si Si Si Si O O O O O Si O Si Si O O Si O O O Si Si Si O O Si O O O O O O O O O O Si Si O O Si O O O O Hf O Hf O Hf O O O O O O O Hf O O O O Hf O Hf Hf Hf Hf Hf O O O O O O O O Hf Hf O O O O O O O O Hf Hf O O Hf O Hf O O Hf O Hf O Hf O O Hf O Hf O Hf Hf O Hf O O O Dy C C O O O C O O C O Dy O Dy O Dy O O O O O", "tags": "1110001101110111100011001101110100101100111100011110000000010000010000011221121111111212211212212211222212111121112221121222222221121121221211221111111111111111111111", "positions_angstrom": [[8.251, 5.018, 12.184], [3.782, 1.414, 12.444], [6.693, 2.364, 10.109], [8.991, 2.382, 6.532], [5.299, 9.043, 7.431], [9.316, 6.219, 5.446], [2.719, 0.206, 12.778], [9.084, 0.802, 11.583], [4.609, 7.704, 8.014], [2.102, 4.976, 11.666], [6.503, 2.215, 11.704], [1.755, 10.373, 10.372], [9.418, 9.768, 7.794], [0.124, 1.052, 12.08], [7.115, 5.274, 9.9], [2.967, 6.378, 11.441], [4.385, 5.196, 9.619], [3.86, 3.095, 8.319], [1.38, 1.75, 6.891], [6.755, 5.609, 5.439], [2.67, 4.246, 12.979], [4.575, 7.724, 9.653], [10.026, 8.776, 5.445], [5.055, 3.831, 6.18], [6.096, 3.727, 12.111], [8.91, 1.021, 9.984], [8.08, 2.36, 7.886], [4.395, 6.444, 10.654], [9.608, 5.708, 11.606], [9.377, 7.211, 12.145], [10.437, 7.407, 7.644], [7.947, 1.707, 12.322], [5.292, 5.45, 6.112], [2.692, 6.386, 6.463], [2.697, 0.957, 9.627], [8.342, 5.941, 9.072], [5.642, 6.252, 11.704], [9.651, 5.634, 9.976], [0.071, 2.704, 6.804], [8.96, 0.892, 5.828], [2.101, 4.292, 10.137], [1.37, 10.444, 11.937], [0.533, 5.181, 12.082], [9.889, 8.614, 11.639], [9.948, 10.167, 6.295], [8.339, 5.241, 7.631], [8.464, 3.611, 5.613], [7.606, 1.478, 9.125], [8.747, 9.74, 11.889], [0.737, 9.043, 12.426], [5.37, 1.133, 12.109], [4.161, 2.634, 6.797], [5.199, 0.071, 7.946], [8.218, 5.172, 6.012], [0.951, 0.298, 6.293], [2.693, 2.35, 6.126], [10.4, 7.28, 6.013], [2.547, 5.174, 7.556], [3.906, 0.121, 8.924], [10.283, 8.602, 10.065], [8.208, 7.57, 8.913], [5.4, 6.366, 7.479], [3.919, 6.022, 5.429], [6.625, 0.3, 8.654], [1.715, 1.569, 8.454], [3.236, 1.875, 10.916], [4.995, 1.237, 6.82], [9.597, 8.398, 8.643], [3.162, 4.442, 8.884], [3.12, 7.67, 7.357], [1.366, 6.71, 5.611], [6.769, 5.083, 11.485], [0.271, 2.812, 21.002], [1.863, 9.79, 24.567], [1.864, 6.292, 24.571], [7.104, 6.594, 17.383], [9.9, 4.561, 20.355], [1.861, 2.789, 24.567], [3.954, 8.052, 20.516], [0.321, 6.272, 21.025], [2.01, 3.099, 18.01], [6.573, 1.016, 14.727], [3.022, 2.67, 19.872], [0.533, 4.467, 18.741], [9.844, 9.572, 17.197], [4.268, 4.542, 22.558], [5.327, 8.072, 19.044], [9.517, 4.547, 22.556], [3.014, 8.04, 24.143], [3.347, 2.38, 16.665], [2.595, 8.09, 16.982], [9.521, 8.039, 22.558], [8.532, 3.164, 19.712], [3.01, 1.04, 24.14], [6.789, 1.042, 22.754], [8.341, 8.448, 16.946], [0.428, 9.79, 23.038], [5.678, 6.291, 23.042], [9.732, 7.842, 20.363], [6.521, 9.799, 19.154], [9.514, 1.046, 22.555], [1.543, 4.542, 22.753], [9.554, 9.794, 24.506], [9.552, 2.794, 24.507], [6.823, 9.784, 17.159], [9.556, 6.291, 24.513], [5.916, 4.613, 18.968], [9.874, 6.554, 16.591], [9.749, 1.293, 20.193], [6.689, 2.594, 19.176], [6.793, 4.543, 22.752], [7.807, 0.783, 19.662], [8.476, 6.077, 20.152], [5.445, 6.288, 20.933], [4.264, 1.041, 22.557], [7.115, 6.291, 24.57], [4.305, 9.792, 24.515], [2.994, 6.388, 20.275], [4.083, 4.656, 20.175], [8.26, 1.042, 24.139], [4.328, 9.083, 15.87], [4.305, 6.289, 24.511], [8.264, 8.041, 24.142], [1.548, 8.041, 22.751], [3.01, 4.539, 24.141], [7.112, 2.793, 24.568], [6.795, 8.04, 22.753], [5.674, 2.793, 23.041], [7.114, 9.79, 24.568], [3.982, 1.011, 20.48], [3.19, 4.721, 18.394], [5.676, 9.79, 23.042], [10.391, 9.849, 20.634], [5.437, 9.852, 20.953], [0.425, 2.792, 23.038], [2.908, 9.796, 20.122], [8.262, 4.542, 24.141], [1.539, 1.041, 22.751], [3.143, 3.726, 14.903], [0.427, 6.292, 23.042], [5.446, 2.712, 20.842], [6.732, 6.5, 19.304], [4.27, 8.047, 22.56], [4.302, 2.791, 24.51], [3.062, 10.236, 17.234], [1.479, 6.145, 17.601], [7.535, 0.363, 14.709], [10.34, 2.054, 15.098], [9.259, 2.443, 14.992], [5.207, 0.923, 18.827], [8.041, 8.383, 19.188], [8.96, 6.295, 15.693], [8.466, 10.19, 14.718], [1.695, 4.32, 16.265], [3.364, 9.083, 16.649], [8.523, 5.142, 15.452], [6.493, 4.688, 16.403], [8.416, 7.364, 15.171], [4.918, 0.933, 16.507], [0.61, 1.444, 18.695], [1.146, 9.749, 18.347], [3.875, 2.094, 13.914], [6.485, 2.604, 17.197], [0.505, 7.726, 18.908], [4.719, 4.706, 15.331], [0.926, 1.661, 15.222]]}, "structure_after_r2SCAN": {"cell_angstrom": [10.5, 10.5, 30.0], "elements": "O Si O Si O O O Si Si Si Si O O O O O O O Si O O O O O O O O Si Si O O O Si Si Si Si O O O O O Si O Si Si O O Si O O O Si Si Si O O Si O O O O O O O O O O Si Si O O Si O O O O Hf O Hf O Hf O O O O O O O Hf O O O O Hf O Hf Hf Hf Hf Hf O O O O O O O O Hf Hf O O O O O O O O Hf Hf O O Hf O Hf O O Hf O Hf O Hf O O Hf O Hf O Hf Hf O Hf O O O Dy C C O O O C O O C O Dy O Dy O Dy O O O O O", "tags": "1110001101110111100011001101110100101100111100011110000000010000010000011221121111111212211212212211222212111121112221121222222221121121221211221111111111111111111111", "positions_angstrom": [[8.204, 5.146, 12.181], [3.766, 1.651, 12.46], [6.651, 2.391, 10.056], [8.991, 2.382, 6.532], [5.299, 9.043, 7.431], [9.316, 6.219, 5.446], [2.644, 0.52, 12.859], [9.078, 0.844, 11.527], [4.609, 7.704, 8.014], [2.028, 4.967, 11.53], [6.477, 2.278, 11.648], [1.805, 10.451, 10.434], [9.418, 9.768, 7.794], [0.09, 1.174, 12.042], [7.087, 5.316, 9.885], [2.873, 6.395, 11.384], [4.359, 5.178, 9.667], [3.86, 3.095, 8.319], [1.38, 1.75, 6.891], [6.755, 5.609, 5.439], [2.704, 4.102, 12.684], [4.546, 7.723, 9.646], [10.026, 8.776, 5.445], [5.055, 3.831, 6.18], [6.091, 3.789, 12.064], [8.904, 1.039, 9.937], [8.08, 2.36, 7.886], [4.337, 6.464, 10.659], [9.6, 5.752, 11.616], [9.518, 7.259, 12.161], [10.437, 7.407, 7.644], [7.938, 1.773, 12.222], [5.292, 5.45, 6.112], [2.692, 6.386, 6.463], [2.728, 1.005, 9.627], [8.342, 5.941, 9.072], [5.588, 6.304, 11.703], [9.639, 5.647, 9.99], [0.071, 2.704, 6.804], [8.96, 0.892, 5.828], [1.997, 4.311, 10.02], [1.367, 10.608, 11.974], [0.497, 5.128, 12.079], [9.959, 8.68, 11.634], [9.948, 10.167, 6.295], [8.339, 5.241, 7.631], [8.464, 3.611, 5.613], [7.588, 1.489, 9.109], [8.786, 9.781, 11.85], [0.771, 9.181, 12.446], [5.336, 1.243, 12.129], [4.161, 2.634, 6.797], [5.199, 0.071, 7.946], [8.218, 5.172, 6.012], [0.951, 0.298, 6.293], [2.693, 2.35, 6.126], [10.4, 7.28, 6.013], [2.547, 5.174, 7.556], [3.906, 0.121, 8.924], [10.319, 8.622, 10.051], [8.208, 7.57, 8.913], [5.4, 6.366, 7.479], [3.919, 6.022, 5.429], [6.625, 0.3, 8.654], [1.715, 1.569, 8.454], [3.28, 1.978, 10.867], [4.995, 1.237, 6.82], [9.597, 8.398, 8.643], [3.162, 4.442, 8.884], [3.12, 7.67, 7.357], [1.366, 6.71, 5.611], [6.735, 5.161, 11.463], [0.224, 3.567, 20.515], [1.835, 10.551, 24.077], [1.836, 7.053, 24.081], [7.031, 7.351, 16.876], [9.82, 5.314, 19.891], [1.834, 3.55, 24.077], [3.923, 8.81, 20.034], [0.268, 7.02, 20.54], [1.909, 3.826, 17.696], [6.727, 1.817, 14.52], [2.97, 3.438, 19.5], [0.455, 5.227, 18.286], [9.789, 10.275, 16.746], [4.24, 5.303, 22.068], [5.28, 8.827, 18.555], [9.49, 5.309, 22.066], [2.986, 8.802, 23.653], [3.296, 3.022, 16.464], [2.556, 8.74, 16.494], [9.494, 8.801, 22.068], [8.489, 3.901, 19.231], [2.983, 1.801, 23.65], [6.761, 1.804, 22.264], [8.278, 9.18, 16.422], [0.4, 10.551, 22.548], [5.651, 7.053, 22.552], [9.696, 8.585, 19.86], [6.485, 10.546, 18.669], [9.487, 1.808, 22.065], [1.515, 5.303, 22.263], [9.526, 10.555, 24.016], [9.524, 3.555, 24.017], [6.744, 10.516, 16.681], [9.528, 7.053, 24.023], [5.877, 5.367, 18.463], [9.83, 7.242, 16.145], [9.694, 2.036, 19.732], [6.652, 3.325, 18.689], [6.765, 5.304, 22.262], [7.77, 1.522, 19.18], [8.426, 6.833, 19.655], [5.43, 7.051, 20.445], [4.236, 1.802, 22.067], [7.087, 7.052, 24.08], [4.277, 10.554, 24.025], [2.975, 7.144, 19.874], [4.064, 5.415, 19.715], [8.232, 1.803, 23.649], [4.31, 9.711, 15.403], [4.277, 7.05, 24.021], [8.236, 8.802, 23.651], [1.52, 8.802, 22.261], [2.983, 5.3, 23.651], [7.084, 3.555, 24.078], [6.767, 8.801, 22.263], [5.647, 3.554, 22.551], [7.086, 10.551, 24.078], [3.958, 1.759, 20.003], [3.11, 5.485, 17.979], [5.648, 10.552, 22.552], [10.348, 10.591, 20.137], [5.408, 10.601, 20.472], [0.398, 3.553, 22.548], [2.878, 10.558, 19.619], [8.234, 5.303, 23.651], [1.512, 1.802, 22.261], [3.1, 4.136, 14.696], [0.4, 7.054, 22.552], [5.419, 3.472, 20.358], [6.688, 7.268, 18.798], [4.242, 8.808, 22.07], [4.274, 3.552, 24.02], [2.966, 10.901, 16.658], [1.407, 6.852, 17.095], [7.566, 1.018, 14.482], [10.44, 2.688, 14.651], [9.339, 3.033, 14.617], [5.166, 1.657, 18.355], [7.994, 9.123, 18.689], [8.91, 6.956, 15.262], [8.39, 10.703, 14.461], [1.629, 4.923, 15.858], [3.311, 9.731, 16.138], [8.46, 5.796, 15.075], [6.399, 5.397, 15.975], [8.393, 8.008, 14.691], [4.852, 1.553, 16.011], [0.564, 2.162, 18.238], [1.11, 10.472, 17.869], [3.988, 2.324, 13.955], [6.445, 3.342, 16.738], [0.485, 8.451, 18.427], [4.61, 5.263, 14.908], [1.047, 2.326, 14.697]]}, "notes_on_the_results": {"known_limit": "Where our DFT code holds a lanthanide's 4f shell in the core, it uses pslibrary's PAW files with an added f projector. That projector was set by agreement with VASP, so a repeat in VASP isn't wholly independent. "}, "run_times": ["melt and quench of 2 cells with the learned potential PET-MAD, 64 runs (166 atoms): 3,417 to 6,874 s each on 4 vCPUs (AMD EPYC, Intel Xeon).", "r²SCAN relaxation in our DFT code, 124 runs (166 atoms): 164 to 922 s each on 16 vCPUs (AMD EPYC, Intel Xeon).", "HSE06 single point in our DFT code, 4 runs (166 atoms): 474 to 797 s each on 16 vCPUs (AMD EPYC, Intel Xeon)."]}